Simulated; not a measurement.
{"formula": "Tl3HoSc2Se6", "space_group": "C2/m", "property": "effective masses", "method": {"name": "r²SCAN+rVV10 without spin–orbit coupling or phonons, as the bare bands' conductivity masses, averaged over each edge's carriers at 300 K", "program": "Our DFT code and BoltzTraP2 26.3.1", "known_error": "We have no test with 4f electrons in the core, and in our tests against HSE06 with spin–orbit coupling, r²SCAN's mean masses were 8% off for the electrons of 12 semiconductors and 13% off for the holes of nine, which were mostly too light."}, "notes": ["A carrier's mass is the harmonic mean over directions.", "The distance to the next band is the least at one k-point, among the states within 0.1 eV of the edge.", "Spin–orbit coupling on its heavy atoms can change the masses markedly.", "Real 4f levels, which are left out, can lie within the gap, and then take the place of a band edge.", "Coordinates of k are in the reciprocal axes of the conventional cell.", "The remaining notes are on the crystal's structure and ground state.", "Ho is calculated as trivalent, with its 4f electrons held in the core, so their moment and levels are left out. Its PAW file is pslibrary's, regenerated with an added f projector that was set by agreement with VASP.", "Without spin–orbit coupling, a narrow gap in r²SCAN+rVV10 of a compound of Sb, Te, Hg or Tl can be too wide as well as too narrow.", "The ground state's values with spin–orbit coupling are our DFT code's without it, plus the changes that VASP finds in r²SCAN, since our DFT code can't add it with our PAW files that hold 4f electrons in the core."], "caution": "Some of these results are doubtful; see the notes after them.", "structure": {"cell": {"a": 6.916, "b": 11.97, "c": 8.013, "beta": 106.7}, "sites": [["Tl", "2a", 0, 0, 0], ["Tl", "4g", 0, 0.3369, 0], ["Ho", "2d", 0, 0.5, 0.5], ["Sc", "4h", 0, 0.1668, 0.5], ["Se", "4i", 0.2211, 0, 0.6967], ["Se", "8j", 0.2388, 0.3277, 0.6999]], "relaxed_in": "r²SCAN+rVV10", "starting_structure": "a calculated one from the Alexandria database"}, "values": {"electron_mass_mₑ": 1.1, "electron_masses_by_direction_mₑ": {"along a": 0.75, "along b": 0.77, "normal to the ab plane": 7.3}, "electron_density_of_states_mass_mₑ": 3.3, "effective_density_of_conduction_states_at_300_K_per_cm3": 1.5e+20, "conduction_bottom_at": "zone-boundary point k = (0, 1, 0.5)", "distance_to_the_next_conduction_band_eV": 0.0, "hole_mass_mₑ": 0.27, "hole_masses_by_direction_mₑ": {"normal to the ab plane": 0.14, "along a": 0.49, "along b": 0.5}, "hole_density_of_states_mass_mₑ": 0.32, "effective_density_of_valence_states_at_300_K_per_cm3": 4.5e+18, "valence_top_at": "zone-boundary point k = (0, 0, 0.5)", "distance_to_the_next_valence_band_eV": 0.97}, "ground_state": {"method": "r²SCAN+rVV10", "program": "our DFT code", "energy_above_hull_meV_per_atom": 4, "magnetic_order_without_4f_moments": "none"}, "notes_on_the_results": {"notes": ["HSE06 puts the conduction bottom at zone-boundary point k = (0, 1, 0), so the electrons' masses may differ from these."]}, "run_times": {"this_property": ["Our DFT code, r²SCAN+rVV10 single point with band energies, 6 runs (12 atoms, 30 k-points): from 10 s (bands at 55 k-points) to 44 s (bands at 320 k-points) on 16 vCPUs (Intel Xeon), summing to 2.8 min.", "BoltzTraP2, band interpolation and Boltzmann transport (12 atoms, 6 bands, 643 irreducible k-points): 45 s on 4 vCPUs (AMD EPYC).", "Together these used 48 vCPU-minutes."]}}